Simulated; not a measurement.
{"formula": "BaRh2In2", "space_group": "Fddd", "property": "plasma frequency and Fermi velocity", "method": {"name": "r²SCAN", "program": "The DFT code and BoltzTraP2 26.3.1", "known_error": "In our tests on 28 metals, its plasma frequencies missed the measured ones by 13% in the median and were mostly too high, most of all in the magnets Fe and FeSn, at 1.7 and 2.6 times the measured."}, "notes": ["BoltzTraP2 interpolated the bands from 2835 irreducible k-points. The sums over the Fermi surface are at 300 K, without spin–orbit coupling. The plasma frequency is Drude's, unscreened. All electrons are taken to have one mean free path λ, which isn't calculated. Correlations that make electrons heavier are left out."], "caution": "Some of these results are doubtful; see the notes after them.", "values": {"plasma_frequency_eV": 1.03, "rms_fermi_velocity_1e5_m_per_s": 3.31, "resistivity_times_mean_free_path_1e-16_ohm_m2": 174, "lowest_plasma_frequency_eV": 0.87, "highest_plasma_frequency_eV": 1.2, "resistivity_times_mean_free_path_along_best_axis_1e-16_ohm_m2": 123, "resistivity_times_mean_free_path_along_worst_axis_1e-16_ohm_m2": 221}, "structure": {"origin_choice": 2, "cell": {"a": 5.987, "b": 11.534, "c": 14.373}, "sites": [["Ba", "8a", 0.125, 0.125, 0.125], ["Rh", "16g", 0.125, 0.125, 0.5137], ["In", "16f", 0.125, 0.4417, 0.125]], "relaxed_in": "r²SCAN", "starting_structure": "a calculated one from the Alexandria database"}, "ground_state": {"method": "r²SCAN", "program": "dft", "energy_above_hull_meV_per_atom": 10, "magnetic_order": "none"}, "notes_on_the_results": {"notes": ["The plasma frequency is 1.20 eV along c, 0.99 along b and 0.87 along a, with a root mean square of 1.03. On their own k-mesh, these sums have 0.092 states per eV and atom at the Fermi level.", "The resistivity times λ is 123 × 10⁻¹⁶ Ω m² along c, 220 along b and 221 along a, with a harmonic mean of 174.", "In this method it has few carriers, whose number rests on a slight overlap of the bands, so these figures are only rough.", "The remaining notes are on the crystal's structure and ground state.", "The ground state's bands, in r²SCAN, touch or overlap only slightly, and that functional can close a real gap."]}, "run_times": {"this_property": ["r²SCAN single point with band energies, 10 runs (10 atoms, 240 k-points): from 9 s (bands at 69 k-points) to 43 s (bands at 1,417 k-points) on 16 vCPUs (AMD EPYC), summing to 4.6 min.", "BoltzTraP2, band interpolation and Boltzmann transport, 5 runs (10 atoms, 4 bands): from 4 s (69 irreducible k-points) to 61 s (2,835 irreducible k-points) on 4 vCPUs (AMD EPYC), summing to 81 s.", "Together these used 79 vCPU-minutes."]}}